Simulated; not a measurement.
{"formula": "Ca2PI", "space_group": "R-3m", "property": "band gap", "method": {"name": "HSE06, without phonons or spin–orbit coupling, but for the values that name the coupling", "program": "dft", "known_error": "In our tests on 150 semiconductors to which it gave 1 to 4 eV, HSE06 missed the measured gap by 0.3 eV on average, and was up to about 1 eV too narrow in ionic ones."}, "notes": ["The change that spin–orbit coupling makes to the gap is from HSE06 made self-consistent with it.", "Coordinates of k are in the reciprocal axes of the conventional cell."], "caution": "The crystal's structure or ground state is in some doubt; see the notes after the results.", "values": {"band_gap_eV": 2.35, "gap_type": "indirect", "valence_top_at": "Γ", "conduction_bottom_at": "zone-boundary point k = (0, 0.5, 1)", "least_direct_gap_eV": 2.68, "least_direct_gap_at": "zone-boundary point k = (0, 0.5, 1)", "band_gap_with_spin_orbit_eV": 2.31, "least_direct_gap_with_spin_orbit_eV": 2.68}, "structure": {"cell": {"a": 4.28, "c": 22.096}, "sites": [["Ca", "6c", 0, 0, 0.2697], ["P", "3a", 0, 0, 0], ["I", "3b", 0, 0, 0.5]], "relaxed_in": "r²SCAN+rVV10", "starting_structure": "a measured one from the Crystallography Open Database"}, "ground_state": {"method": "r²SCAN+rVV10", "program": "dft", "energy_above_hull_meV_per_atom": 0, "band_gap_eV": 1.9, "band_gap_with_spin_orbit_eV": 1.86, "magnetic_order": "none"}, "notes_on_the_results": {"notes": ["The remaining notes are on the crystal's structure and ground state.", "Learned potentials relaxed some other structures of this formula and put them higher, and DFT didn't calculate them, so one may still be lower."]}, "run_times": {"this_property": ["HSE06 single point with band energies (4 atoms, 81 k-points, bands at 4 k-points): 10 s on 16 vCPUs (AMD EPYC).", "HSE06 single point (4 atoms, 32 k-points): 5 s on 16 vCPUs (AMD EPYC).", "HSE06+SOC single point (4 atoms, 32 k-points): 15 s on 16 vCPUs (AMD EPYC).", "Together these used 8.0 vCPU-minutes."]}}